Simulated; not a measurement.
{"material": "amorphous SiO₂/largely crystalline HfO₂ with an oxide layer of 75% Pa and 25% Nb", "family": "dipole layers between amorphous silica and largely crystalline hafnia", "design": {"dopant": "Nb", "codopant": "Pa", "share": 75}, "added_cations_1e14_per_cm2": {"Nb": 1.81, "Pa": 5.44}, "method": "Learned potentials made this structure. NEP89 quenched the two films, and PET-MAD relaxed them, and then, with every mass set to 25 u, melted the middle of the stack at 5000 K, held it at 3200 K for 4.5 ps, cooled it to 1400 K in 9 ps and then to 100 K, and relaxed it. r²SCAN at 500 eV (PAW, Γ point, dipole correction) then relaxed it for up to 12 steps, towards 0.12 eV/Å. Atoms tagged 0 stayed where the potentials put them, and those tagged 2 moved as one body. The undoped stacks' and crystalline oxides' values were calculated beforehand in the DFT code, with the same PAW files. A threshold shift is the vacuum step of a blank, which is the same stack with a layer of HfO₂, less this stack's.", "check_against_measurements": "This method missed its check: for six elements, differences between mean shifts were 0.32 V off, where 0.25 was allowed and predicting no change gives 0.44. That supports a large change's direction, and not its size. The other quantities are unchecked. No measured shift was compared for Nb. No measured shift was compared for Pa.", "limits": "There is no silicon channel, gate metal or fixed charge, and the layer was put at the interface by hand. The potentials have no explicit long-range electrostatics. PET-MAD's energies favour large dipoles more than r²SCAN's do, so it probably exaggerates differences between layers. The slab's free faces can set its gap. The melt's height is fixed by an assumed volume for each oxide, which the added thickness mostly repeats.", "note": "This is one small glass. Its step scatters from glass to glass by 0.6 to 1.2 V, depending on the layer, so only the mean of many is a prediction. A state's shares are as the DFT code divides it among the atoms, and another division would give other shares.", "zero_of_the_shifts": "The blank only adds HfO₂ to HfO₂, which should shift nothing, yet its vacuum step lies 0.26 ± 0.05 V from that of the stack with no layer, for an unknown cause. So the zero of these shifts is unsure by about that much, and those from the blank were mostly more negative than the measured ones. This layer's mean shift is negative from the blank and positive from the stack with no layer, so the calculation doesn't show which way it moves a threshold.", "threshold_shift_of_all_cells_V": {"mean": -0.155, "standard_error": 0.06, "cells": 128, "mean_from_the_stack_with_no_layer": 0.11}, "r2SCAN": {"vacuum_step_hafnia_less_silica_eV": -1.02, "slab_gap_eV": 2.954, "highest_filled_state_shares": {"O": 0.94, "Si": 0.0, "Hf": 0.02, "Pa": 0.03, "Nb": 0.01}, "lowest_empty_state_shares": {"O": 0.1, "Si": 0.0, "Hf": 0.0, "Pa": 0.89, "Nb": 0.0}, "threshold_shift_V": -0.904, "largest_force_left_eV_per_angstrom": 0.119, "dopants": {"Nb": {"effective_coordination_number": 4.94, "oxygen_bond_angstrom": 1.94, "share_of_its_oxygens_on_Si": 0.18, "share_of_its_oxygens_on_Hf": 0.45}, "Pa": {"effective_coordination_number": 4.91, "oxygen_bond_angstrom": 2.159, "share_of_its_oxygens_on_Si": 0.17, "share_of_its_oxygens_on_Hf": 0.35}}, "Si_O_Si_bridges": 45, "oxygens_on_one_Si": 6, "O_O_bonds": 0}, "structure_from_the_learned_potentials": {"cell_angstrom": [10.5, 10.5, 30.0], "elements": "O O O O O Si O Si O O O O Si O Si O Si O Si O O O O Si O Si Si Si O Si O O O Si O Si Si O Si Si O O Si O O Si O Si O O O O O O O Si Si O O O O Si O O O O O O Si O O Si O O O O Hf O Hf Hf Hf Hf O O O O O O O Hf O O O O O O Hf O Hf Hf O O O O O O Hf O O O O Hf O Hf O O O Hf O Hf O O O O Hf O O O O O Hf Hf Hf O O Hf Hf O O Hf O Hf Hf Hf Pa O O O O O O Nb O Pa Nb Pa O O O O O O Pa O Pa O O O O O Pa O", "tags": "1110100010101001100111111110100100011111110100100011001110100000010000101121112222212122212111212212111121221121212122222211221222121111121121121111111111111111111111111111", "positions_angstrom": [[3.938, 1.932, 10.267], [2.597, 7.69, 10.014], [6.043, 4.944, 11.12], [7.817, 4.798, 8.114], [0.482, 4.384, 12.075], [1.522, 1.25, 6.363], [5.402, 3.393, 7.857], [4.64, 0.647, 6.494], [6.218, 9.746, 13.2], [2.52, 8.545, 5.543], [3.865, 4.584, 9.882], [1.077, 5.396, 6.844], [4.419, 0.545, 9.554], [9.558, 6.74, 8.075], [8.636, 4.002, 6.958], [9.524, 1.038, 9.602], [3.078, 7.63, 11.576], [3.071, 0.876, 6.249], [10.462, 2.067, 8.716], [4.25, 8.658, 11.897], [1.846, 8.122, 12.491], [7.665, 6.65, 10.086], [5.203, 9.766, 15.847], [9.888, 5.452, 11.525], [10.21, 1.808, 12.016], [0.27, 8.398, 12.239], [5.115, 9.992, 12.078], [1.106, 8.886, 6.26], [8.443, 5.321, 12.248], [4.436, 5.568, 5.862], [0.708, 10.421, 5.8], [0.81, 2.874, 9.876], [4.964, 9.688, 5.861], [10.241, 6.297, 6.656], [1.336, 2.779, 5.758], [6.05, 6.6, 14.131], [4.461, 4.853, 11.349], [8.316, 0.181, 12.043], [3.687, 2.11, 11.866], [9.612, 0.511, 11.175], [3.624, 6.12, 11.909], [9.66, 5.012, 9.982], [2.011, 4.146, 6.39], [0.072, 9.681, 11.24], [1.316, 8.785, 7.887], [4.153, 4.334, 8.342], [2.103, 2.316, 12.227], [5.995, 3.208, 6.333], [0.04, 7.7, 5.878], [4.352, 5.691, 7.483], [10.295, 7.002, 11.567], [3.563, 2.038, 14.848], [7.597, 3.036, 6.227], [9.241, 5.176, 5.988], [3.041, 10.185, 9.474], [0.765, 2.903, 11.472], [7.158, 6.027, 11.53], [9.753, 3.099, 7.699], [1.945, 10.358, 14.751], [5.626, 4.54, 5.468], [3.855, 8.33, 7.782], [4.02, 8.399, 6.152], [4.667, 7.1, 5.416], [5.421, 1.825, 5.729], [1.115, 1.322, 7.908], [5.532, 10.392, 10.541], [2.792, 3.655, 7.743], [5.012, 0.698, 8.078], [2.661, 8.774, 8.804], [3.067, 4.83, 5.348], [1.583, 7.063, 15.056], [8.626, 5.834, 9.044], [4.225, 0.781, 12.588], [3.868, 2.702, 19.086], [2.22, 2.093, 24.651], [2.167, 5.592, 20.849], [4.154, 9.621, 20.505], [0.218, 5.554, 19.035], [7.47, 8.49, 24.224], [2.218, 5.904, 23.128], [0.469, 8.491, 24.226], [0.47, 3.24, 24.226], [7.47, 7.017, 22.836], [5.922, 8.474, 20.408], [0.469, 9.742, 22.642], [0.274, 0.537, 19.002], [0.47, 1.769, 22.836], [5.72, 7.345, 24.65], [0.47, 4.492, 22.643], [5.502, 6.823, 19.29], [9.217, 9.784, 24.597], [8.321, 5.536, 16.448], [7.323, 3.151, 18.811], [9.336, 2.815, 17.076], [9.218, 2.093, 24.65], [5.347, 1.944, 17.007], [3.97, 8.49, 24.227], [7.468, 1.768, 22.836], [5.78, 1.842, 19.109], [5.719, 5.904, 23.128], [7.516, 5.961, 19.232], [0.646, 3.075, 18.812], [5.667, 5.648, 21.008], [3.606, 7.866, 19.801], [2.219, 7.344, 24.652], [6.12, 7.242, 17.425], [5.718, 0.655, 23.125], [9.219, 7.343, 24.651], [4.01, 5.431, 18.998], [0.826, 8.016, 19.588], [3.967, 4.49, 22.645], [0.323, 9.729, 20.538], [7.469, 9.741, 22.64], [2.212, 6.59, 18.919], [3.967, 9.74, 22.643], [5.746, 0.46, 20.884], [2.217, 9.785, 24.6], [2.218, 0.655, 23.126], [0.47, 7.018, 22.837], [9.219, 0.655, 23.125], [5.719, 2.094, 24.651], [5.718, 4.536, 24.602], [0.681, 3.706, 15.096], [9.261, 5.652, 21.066], [7.469, 3.24, 24.226], [3.969, 1.768, 22.837], [9.188, 3.157, 20.526], [3.969, 7.016, 22.84], [7.467, 4.491, 22.643], [2.216, 4.535, 24.603], [7.44, 4.373, 20.489], [9.22, 5.904, 23.127], [7.582, 9.672, 20.349], [7.159, 7.455, 14.933], [8.1, 8.461, 18.649], [2.102, 1.687, 19.186], [3.915, 4.135, 20.553], [9.219, 4.533, 24.599], [2.243, 0.16, 20.83], [9.14, 1.933, 18.901], [5.72, 9.786, 24.599], [0.464, 4.219, 20.571], [9.351, 7.079, 19.495], [3.969, 3.239, 24.227], [0.391, 8.873, 15.713], [3.377, 7.405, 17.286], [8.56, 9.224, 15.991], [1.782, 5.424, 17.144], [9.933, 0.748, 14.873], [5.728, 3.155, 20.725], [1.608, 9.363, 17.112], [7.844, 7.418, 16.744], [2.174, 1.507, 17.04], [10.254, 4.658, 16.918], [3.15, 6.374, 15.812], [7.956, 10.426, 14.192], [4.311, 3.542, 12.332], [6.172, 4.976, 14.286], [2.127, 2.983, 20.853], [4.052, 0.174, 18.777], [10.0, 8.679, 13.645], [9.182, 8.464, 20.929], [5.424, 3.186, 15.265], [9.884, 7.261, 17.216], [3.722, 0.149, 16.479], [4.531, 6.986, 14.59], [9.177, 0.471, 20.99], [6.424, 7.001, 12.568], [7.514, 0.618, 18.902], [3.99, 4.597, 15.849], [1.333, 1.836, 14.817], [6.885, 1.751, 14.558]]}, "structure_after_r2SCAN": {"cell_angstrom": [10.5, 10.5, 30.0], "elements": "O O O O O Si O Si O O O O Si O Si O Si O Si O O O O Si O Si Si Si O Si O O O Si O Si Si O Si Si O O Si O O Si O Si O O O O O O O Si Si O O O O Si O O O O O O Si O O Si O O O O Hf O Hf Hf Hf Hf O O O O O O O Hf O O O O O O Hf O Hf Hf O O O O O O Hf O O O O Hf O Hf O O O Hf O Hf O O O O Hf O O O O O Hf Hf Hf O O Hf Hf O O Hf O Hf Hf Hf Pa O O O O O O Nb O Pa Nb Pa O O O O O O Pa O Pa O O O O O Pa O", "tags": "1110100010101001100111111110100100011111110100100011001110100000010000101121112222212122212111212212111121221121212122222211221222121111121121121111111111111111111111111111", "positions_angstrom": [[3.951, 1.978, 10.223], [2.604, 7.68, 9.998], [6.049, 5.061, 11.112], [7.817, 4.798, 8.114], [0.47, 4.431, 12.07], [1.522, 1.25, 6.363], [5.402, 3.393, 7.857], [4.64, 0.647, 6.494], [6.202, 9.869, 13.17], [2.52, 8.545, 5.543], [3.875, 4.611, 9.882], [1.077, 5.396, 6.844], [4.41, 0.564, 9.546], [9.558, 6.74, 8.075], [8.636, 4.002, 6.958], [9.519, 1.083, 9.631], [3.083, 7.667, 11.56], [3.071, 0.876, 6.249], [10.462, 2.067, 8.716], [4.266, 8.689, 11.847], [1.858, 8.198, 12.449], [7.684, 6.704, 10.049], [5.44, 10.272, 15.81], [9.878, 5.509, 11.539], [10.312, 1.842, 12.009], [0.274, 8.467, 12.268], [5.1, 10.038, 12.048], [1.106, 8.886, 6.26], [8.425, 5.381, 12.241], [4.436, 5.568, 5.862], [0.708, 10.421, 5.8], [0.822, 2.923, 9.834], [4.964, 9.688, 5.861], [10.241, 6.297, 6.656], [1.336, 2.779, 5.758], [6.125, 6.889, 14.062], [4.479, 4.915, 11.338], [8.329, 0.34, 12.108], [3.716, 2.174, 11.819], [9.621, 0.568, 11.207], [3.619, 6.154, 11.926], [9.66, 5.045, 10.001], [2.011, 4.146, 6.39], [0.038, 9.713, 11.228], [1.316, 8.785, 7.887], [4.153, 4.334, 8.342], [2.16, 2.487, 12.181], [5.995, 3.208, 6.333], [0.04, 7.7, 5.878], [4.352, 5.691, 7.483], [10.278, 7.057, 11.627], [3.614, 2.219, 14.778], [7.597, 3.036, 6.227], [9.241, 5.176, 5.988], [3.038, 10.193, 9.472], [0.795, 2.977, 11.425], [7.176, 6.132, 11.504], [9.753, 3.099, 7.699], [1.974, 10.651, 14.735], [5.626, 4.54, 5.468], [3.855, 8.33, 7.782], [4.02, 8.399, 6.152], [4.667, 7.1, 5.416], [5.421, 1.825, 5.729], [1.115, 1.322, 7.908], [5.541, 10.434, 10.52], [2.792, 3.655, 7.743], [5.012, 0.698, 8.078], [2.661, 8.774, 8.804], [3.067, 4.83, 5.348], [1.701, 7.496, 15.042], [8.626, 5.834, 9.044], [4.158, 0.808, 12.523], [3.848, 3.187, 18.96], [2.185, 2.611, 24.523], [2.135, 6.098, 20.72], [4.116, 10.107, 20.399], [0.19, 6.021, 18.902], [7.435, 9.009, 24.096], [2.183, 6.423, 23.001], [0.434, 9.01, 24.099], [0.435, 3.758, 24.098], [7.435, 7.536, 22.708], [5.873, 8.968, 20.251], [0.434, 10.26, 22.514], [0.26, 1.01, 18.876], [0.435, 2.287, 22.709], [5.685, 7.864, 24.522], [0.435, 5.01, 22.516], [5.466, 7.3, 19.15], [9.182, 10.303, 24.47], [8.49, 5.948, 16.428], [7.313, 3.593, 18.742], [9.352, 3.201, 17.028], [9.183, 2.611, 24.522], [5.336, 2.352, 16.91], [3.935, 9.009, 24.1], [7.433, 2.286, 22.708], [5.743, 2.322, 19.007], [5.684, 6.422, 23.0], [7.498, 6.429, 19.122], [0.682, 3.584, 18.663], [5.645, 6.16, 20.877], [3.563, 8.358, 19.698], [2.184, 7.862, 24.525], [6.132, 7.532, 17.255], [5.683, 1.173, 22.998], [9.184, 7.862, 24.524], [3.989, 5.903, 18.9], [0.794, 8.492, 19.535], [3.932, 5.008, 22.517], [0.298, 10.223, 20.421], [7.434, 10.26, 22.513], [2.199, 7.112, 18.812], [3.932, 10.259, 22.515], [5.707, 0.953, 20.758], [2.182, 10.304, 24.473], [2.183, 1.174, 22.999], [0.434, 7.537, 22.71], [9.184, 1.174, 22.997], [5.684, 2.613, 24.523], [5.683, 5.054, 24.475], [0.774, 3.977, 15.107], [9.246, 6.15, 20.946], [7.434, 3.758, 24.099], [3.934, 2.286, 22.71], [9.193, 3.658, 20.414], [3.934, 7.535, 22.712], [7.432, 5.01, 22.516], [2.181, 5.053, 24.476], [7.416, 4.861, 20.377], [9.184, 6.423, 23.0], [7.533, 10.138, 20.227], [7.255, 7.757, 14.823], [8.029, 8.887, 18.535], [2.107, 2.148, 19.034], [3.883, 4.616, 20.44], [9.184, 5.052, 24.472], [2.214, 0.658, 20.7], [9.086, 2.346, 18.871], [5.685, 10.304, 24.472], [0.463, 4.709, 20.46], [9.338, 7.561, 19.399], [3.934, 3.758, 24.1], [0.406, 9.199, 15.722], [3.573, 7.802, 17.2], [8.547, 9.552, 15.928], [1.855, 5.882, 17.084], [9.94, 0.969, 14.859], [5.694, 3.653, 20.614], [1.756, 9.611, 17.079], [7.864, 7.763, 16.672], [2.154, 1.832, 16.91], [10.373, 4.969, 16.885], [3.239, 6.74, 15.761], [7.831, 10.704, 14.24], [4.41, 3.578, 12.309], [6.245, 5.27, 14.268], [2.102, 3.461, 20.73], [4.008, 0.639, 18.665], [10.057, 8.828, 13.672], [9.143, 8.974, 20.806], [5.355, 3.483, 15.105], [9.944, 7.79, 17.173], [3.792, 0.444, 16.405], [4.621, 7.323, 14.511], [9.136, 0.988, 20.831], [6.488, 7.192, 12.479], [7.473, 1.061, 18.772], [3.956, 4.913, 15.657], [1.303, 2.078, 14.749], [6.861, 2.044, 14.421]]}, "run_times": ["melt and quench of 2 cells with the learned potential PET-MAD, 64 runs (172 atoms): 2,257 to 5,533 s each on 4 vCPUs (AMD EPYC, Intel Xeon).", "r²SCAN relaxation, 128 runs (172 atoms): 308 to 2,374 s each on 16 vCPUs (AMD EPYC, Intel Xeon).", "HSE06 single point, 4 runs (172 atoms): 555 to 691 s each on 16 vCPUs (AMD EPYC)."]}